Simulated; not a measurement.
{"formula": "Sr4MgIn", "space_group": "P4/mmm", "property": "relaxed structure and formation energy", "method": {"name": "r²SCAN", "program": "dft", "known_error": "On alloys and other crystals with few anions or none in our tests, it missed measured formation enthalpies by 0.05 eV per atom and volumes by 1.5% on average. Its competing phases and elements may have used any of our builds. Put on one zero, their energies agreed within 0.13 meV per atom in nine of ten, but about one magnetic run in fifty ended in another state."}, "notes": ["A learned potential took the relaxation's first steps, and DFT finished it. No distortion of lower symmetry was looked for, except any that an order of spins or orbitals brings, so the crystal may be unstable against one.", "The hull is built from a list of measured and predicted phases of these elements, in the same method. Most of those were relaxed by a learned potential and then loosely by DFT, which in a few left the potential's cell as it was.", "The states at the Fermi level are averaged over about 0.1 eV.", "A label such as Sr1 counts that element's sites, in the structure's order.", "The formation energy is relative to fcc Sr (ferromagnetic in r²SCAN, unlike the real metal; the moments lower that metal by about 8 meV per Sr atom), hcp Mg and tetragonal In.", "Our list of phases has no other structure of this formula, so none was compared."], "caution": "Some of these results are doubtful; see the notes after them.", "values": {"formation_energy_eV_per_atom": -0.208, "energy_above_hull_meV_per_atom": 49, "cohesive_energy_eV_per_atom": 2.09, "band_gap_eV": 0.0, "states_at_fermi_level_per_eV_per_atom": 0.58, "unenhanced_sommerfeld_coefficient_mJ_per_K2_per_mol_of_atoms": 1.37, "density_g_per_cm3": 3.22, "volume_Å3_per_atom": 42.12, "magnetic_order": "ferromagnetic", "kind_of_order_is_decided_in_this_method": false, "net_moment_μB_per_formula_unit": 0.67, "dimensions_of_bonding": 3, "is_polar": false, "nearest_neighbours_Å": {"Sr–In": 3.51, "Sr–Mg": 3.61}, "neighbours": {"Sr1": "4 In at 3.51 Å and 9 Sr (1 at 3.92, 4 at 4.12 and 4 at 4.44 Å)", "Sr2": "4 Mg at 3.61 Å and 9 Sr (4 at 4.12, 1 at 4.26 and 4 at 4.44 Å)", "Mg": "8 Sr at 3.61 Å", "In": "8 Sr at 3.51 Å [cube]"}, "lowest_mixture_of_other_formulas": [{"formula": "Sr28In11", "space_group": "Imm2", "share_of_atoms": 0.591, "formation_energy_eV_per_atom": -0.388, "structure_is_from": "the Materials Project"}, {"formula": "SrMg2", "space_group": "P6_3/mmc", "share_of_atoms": 0.25, "formation_energy_eV_per_atom": -0.111, "structure_is_from": "the Materials Project"}, {"formula": "Sr", "share_of_atoms": 0.159}], "energy_above_that_mixture_meV_per_atom": 49}, "structure": {"cell": {"a": 4.12, "c": 14.889}, "sites": [["Sr", "2g", 0, 0, 0.3683], ["Sr", "2h", 0.5, 0.5, 0.1431], ["Mg", "1a", 0, 0, 0], ["In", "1d", 0.5, 0.5, 0.5]], "relaxed_in": "r²SCAN", "before_relaxation": {"source": "a calculated one from the Alexandria database", "space_group": "P4/mmm", "cell": {"a": 4.167, "c": 14.38}, "sites": [["Sr", "2g", 0, 0, 0.3667], ["Sr", "2h", 0.5, 0.5, 0.145], ["Mg", "1a", 0, 0, 0], ["In", "1d", 0.5, 0.5, 0.5]]}}, "notes_on_the_results": {"notes": ["The relaxed crystal is itself among the listed phases, one from Alexandria.", "The magnetic order is undecided, since no order with opposed spins was tried. DFT often gives a metal weak moments that the real one lacks, so this one's may not be real."]}, "run_times": {"relaxation_and_ground_state": ["The learned potential PET-MAD, first guess at the structure, which DFT may not use (6 atoms): 13 s on 4 vCPUs (AMD EPYC).", "r²SCAN single point, 4 runs (6 atoms): from 10 s (144 k-points, light settings) to 35 s (144 k-points, spin-polarised, light settings) on 4 vCPUs (AMD EPYC), summing to 90 s.", "r²SCAN relaxation, 3 runs (6 atoms): from 10 s (392 k-points, 4 steps) to 40 s (392 k-points, spin-polarised, 4 steps) on 16 vCPUs (AMD EPYC), summing to 71 s.", "r²SCAN single point with band energies (6 atoms, 392 k-points, bands at 103 k-points, spin-polarised): 20 s on 16 vCPUs (AMD EPYC).", "Together these used 31 vCPU-minutes."]}}